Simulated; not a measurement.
{"property": "core-level binding energies and their shifts (XPS)", "surface": "bare TiN(100)", "species": "What this step leaves on the surface.", "step": "Dissociative adsorption, on bare TiN(100): SiH(NMe₂)₃ dissociates at its bond to NMe₂", "equation": "SiH(NMe₂)₃ → SiH(NMe₂)₂* + NMe₂*", "notation": "A star marks what is bound to the surface. NMe₂ is dimethylamido.", "molecules": ["SiH(NMe₂)₃, tris(dimethylamino)silane (3DMAS)"], "structure_from": "r²SCAN+rVV10 in our DFT code relaxed it, after a search with a learned potential. In that functional the step's energy is -1.48 eV, where a negative one is downhill. That doesn't show that the step occurs, and the product may have lower forms.", "series": ["Core levels after a step on several surfaces: SiH(NMe₂)₃ dissociates at its bond to NMe₂, changing the surface", "Core levels after a step on bare TiN(100): SiHL₃ dissociates at its bond to L, changing the ligand L", "Core levels after a step on bare TiN(100): a precursor of Si dissociates at its bond to NMe₂, changing the rest of the precursor"], "slab": "The slab was cut from the bulk crystal, with 4 atomic layers. The lowest 2 are held at the bulk's places. Here its cell has 52 Ti, 55 N, Si, 19 H and 6 C in all, on 1.16 nm², which makes 0.86 of the added species per nm².", "definition": "A binding energy is the energy that takes one electron out of that atom's core shell, with the other electrons relaxed and the nuclei held, as in the main line of an X-ray photoelectron spectrum (XPS). It counts from the Fermi level. For a shift from a gas, the clean face's work function is added. A shift is this line less the other, so that a positive one is a higher binding energy. Its initial-state part is the change in the depth of the shell's Kohn–Sham level without a hole, and its final-state part is the rest, which is negative where the hole is better screened. Satellites, multiplets and vibrations are left out.", "method": "Plane-wave PAW DFT in VASP 6.6.1, in r²SCAN, RPBE and PBEsol, all on that one structure, with a cutoff of 450 eV, real-space projectors, Gaussian smearing of 0.15 eV, a Γ-centred 3×3 mesh, and the Coulomb kernel cut off across the vacuum. The PAW files are Ti_sv, N_GW, Si_GW, H and C. Each energy is the difference of two self-consistent total energies, with and without the hole (ΔSCF). The hole is spherical and has no spin, and the rest of the core is frozen. The runs have no spin. The electron goes to the Fermi level. Our own classical correction, for a charge and its mirror image with the calculated dipole, takes out the repulsion of the hole's periodic images. Charges are Bader's, from critic2, and count the hole's own. They're only a rough guide to a shift, since a hole makes its atom's basin swell, and the border between two atoms of one element moves easily. So a species' gain of Bader electrons overstates what the hole draws from the slab, most of all where its atom is bonded to the surface. A bond here is a distance within about 0.4 Å of the sum of two covalent radii. For H that is 0.3 Å, so a line's fragment may be named without an H that bridges to the surface.", "scale": "The calculation gives only differences, so each functional is made to match one measured line of each element, which no shift depends on: Si 2p3/2 at 107.1 eV in SiH4 gas (our estimate from the 107.3 eV that Ozaki et al., 2016 give for Si 2p, which we take for the doublet's centre); N 1s at 405.52 eV in NH3 gas (as given by Jana and Herbert, 2023); C 1s at 290.84 eV in CH4 gas (as given by Wang and Chong, 2025); Ti 2p3/2 at 453.8 eV from the Fermi level in titanium (as given by the X-Ray Data Booklet).", "known_errors": "Our lab check was on faces of metals, clean and with atoms or small molecules. r²SCAN missed 19 measured shifts of the substrate's own top atoms by 0.07 eV on average, or 20% of their mean size (RPBE by 0.06 eV and PBEsol by 0.06 eV), and by 0.1 at most, and had the right sign in 15 of the 15 of 0.2 eV or more. It missed 34 binding energies by 0.20 eV on average, or 0.05% (RPBE by 0.26 eV and PBEsol by 0.27 eV), and by 0.7 at most. In a change of those from one species or surface to another it missed by 0.29 eV, or 23% of the changes' mean size. That met our own marks. It had no case like this one, with such a species on this sort of substrate, so these values' errors may be larger. The scale of Ti is set in a metallic crystal, and carries over to other materials less well. On such scales r²SCAN's binding energies of gases were off from measurements by -0.1 to +0.1 eV for Sn, -1.2 to -0.3 eV for Ti, -1.1 to -0.3 eV for Cr, +0.3 to +0.4 eV for Fe and +0.2 to +0.9 eV for Co (at most 0.3%), and no other element was tested. A distance between such a line and another element's has that error too, and shifts between like compounds should be surer. On the molecules by which we chose the PAW files, r²SCAN's shifts differed on average from those of all-electron PySCF, whose whole core relaxes, by 0.18 eV for Si (7%; 6 molecules; 0.11 eV in the final-state part alone), 0.04 eV for N (1%; 8 molecules; 0.02 eV in the final-state part alone), 0.05 eV for C (1%; 10 molecules; 0.03 eV in the final-state part alone) and 0.09 eV for Ti (3%; 3 molecules; 0.10 eV in the final-state part alone). In tests on Al, Cu or Ru, a line moved by 0.02 eV on average and 0.07 at most with the holes twice as far apart, at the same coverage (6 holes, in PBEsol); by 0.01 eV on average and 0.02 at most with a finer k-mesh (6 holes, in PBEsol); by 0.04 eV on average and 0.14 at most with a cutoff of 600 eV and exact projectors (6 holes, in r²SCAN). At the top of a tall species the holes' distance moved one by 0.11 eV. No thicker slab of a metal was tested. No shift of a surface species from a free molecule was checked against measurements, and such a one also has the error of the face's vacuum level. The lines are for this coverage, and include the field of the species in the other cells. In three PBEsol tests outside metals, a quarter of the coverage moved a line by 0.14 to 0.37 eV, or 14 to 27% of the species' change to the vacuum level. A line also depends on its structure: bonds 0.02 Å shorter moved one molecule's Hf 4f by 0.22 eV.", "doubts_on_the_structure": ["The program warned of the electronic state or energy of the lowest product (density in vacuum)."], "substrate": {"about": "Its own lines are of a hole in a supercell of 128 atoms of the bulk crystal, at the slab's calculated lattice. The scales' crystals have lattices of their own, so even a pure metal's line can differ a little from the one that sets its scale.", "binding_energy_eV": {"Ti 2p3/2": {"r²SCAN": 454.73, "RPBE": 454.75, "PBEsol": 454.76}, "N 1s": {"r²SCAN": 397.22, "RPBE": 397.22, "PBEsol": 397.43}}, "clean_face's_work_function_eV": {"r²SCAN": 2.71, "RPBE": 2.63, "PBEsol": 2.91}, "work_function_with_the_species_in_r²SCAN_eV": 2.94}, "lines": [{"line": "Si 2p3/2", "atom": "Si1", "which_is": "Si in C4H13N2Si, bonded to H and 2 N, and to Ti of the surface", "atoms_like_it_with_itself": 1, "bond_lengths_ang": {"H": [1.51], "N": [1.74, 1.9], "surface Ti": [2.61]}, "height_over_the_clean_face's_outermost_heavy_atom_ang": 2.4, "doubt": "With a hole in every cell the work function is under 2 eV, so the species probably draws too many electrons. In one such test, putting the holes twice as far apart cut those by 30%, and the line by 0.11 eV.", "binding_energy_eV": {"r²SCAN": 100.27, "RPBE": 100.24, "PBEsol": 100.22}, "shifts": [{"from": "free SiH(NMe2)3's Si bonded to H and 3 N", "eV": {"r²SCAN": -3.19, "RPBE": -3.2, "PBEsol": -2.96}, "initial-state_part_in_r²SCAN_eV": -0.82, "final-state_part_in_r²SCAN_eV": -2.37}], "in_r²SCAN": {"bader_charge_without_and_with_the_hole_e": [1.73, 1.43], "species'_gain_of_bader_electrons_with_the_hole": 0.65, "correction_for_the_hole's_images_already_included_eV": -0.05}}, {"line": "N 1s", "atom": "N2", "which_is": "N in C2H6N, bonded to 2 C, and to Ti of the surface", "atoms_like_it_with_itself": 1, "bond_lengths_ang": {"C": [1.44, 1.44], "surface Ti": [1.94]}, "height_over_the_clean_face's_outermost_heavy_atom_ang": 2.1, "binding_energy_eV": {"r²SCAN": 397.81, "RPBE": 397.77, "PBEsol": 397.88}, "shifts": [{"from": "the substrate's own line", "eV": {"r²SCAN": 0.59, "RPBE": 0.56, "PBEsol": 0.45}, "initial-state_part_in_r²SCAN_eV": -0.37, "final-state_part_in_r²SCAN_eV": 0.96}, {"from": "free SiH(NMe2)3's N bonded to 2 C and Si", "eV": {"r²SCAN": -3.23, "RPBE": -3.3, "PBEsol": -3.12}, "initial-state_part_in_r²SCAN_eV": -0.57, "final-state_part_in_r²SCAN_eV": -2.66}], "in_r²SCAN": {"bader_charge_without_and_with_the_hole_e": [-1.23, -1.19], "species'_gain_of_bader_electrons_with_the_hole": 0.56, "correction_for_the_hole's_images_already_included_eV": -0.03}}, {"line": "C 1s", "atom": "C3", "which_is": "C in C4H13N2Si, bonded to 3 H and N", "atoms_like_it_with_itself": 4, "bond_lengths_ang": {"H": [1.09, 1.1, 1.1], "N": [1.45]}, "height_over_the_clean_face's_outermost_heavy_atom_ang": 5.2, "doubt": "With a hole in every cell the work function is under 2 eV, so the species probably draws too many electrons. In one such test, putting the holes twice as far apart cut those by 30%, and the line by 0.11 eV. The hole draws much of an electron from the slab, although it lies over 4 Å above the surface. That state may be weak in a spectrum, whose main line would then lie higher.", "binding_energy_eV": {"r²SCAN": 286.86, "RPBE": 286.65, "PBEsol": 286.64}, "shifts": [{"from": "free SiH(NMe2)3's C bonded to 3 H and N", "eV": {"r²SCAN": -1.56, "RPBE": -1.77, "PBEsol": -1.56}, "initial-state_part_in_r²SCAN_eV": -0.3, "final-state_part_in_r²SCAN_eV": -1.26}], "in_r²SCAN": {"bader_charge_without_and_with_the_hole_e": [0.39, -0.8], "species'_gain_of_bader_electrons_with_the_hole": 0.72, "range_of_the_like_atoms'_initial-state_shifts_from_this_one_eV": [-0.01, 0.3], "correction_for_the_hole's_images_already_included_eV": -0.06}}, {"line": "N 1s", "atom": "N4", "which_is": "N in C4H13N2Si, bonded to 2 C and Si, and to Ti of the surface", "atoms_like_it_with_itself": 1, "bond_lengths_ang": {"C": [1.47, 1.47], "Si": [1.9], "surface Ti": [2.29]}, "height_over_the_clean_face's_outermost_heavy_atom_ang": 2.2, "doubt": "With a hole in every cell the work function is under 2 eV, so the species probably draws too many electrons. In one such test, putting the holes twice as far apart cut those by 30%, and the line by 0.11 eV.", "binding_energy_eV": {"r²SCAN": 399.34, "RPBE": 399.26, "PBEsol": 399.34}, "shifts": [{"from": "the substrate's own line", "eV": {"r²SCAN": 2.12, "RPBE": 2.04, "PBEsol": 1.9}, "initial-state_part_in_r²SCAN_eV": 0.67, "final-state_part_in_r²SCAN_eV": 1.45}, {"from": "free SiH(NMe2)3's N bonded to 2 C and Si", "eV": {"r²SCAN": -1.7, "RPBE": -1.81, "PBEsol": -1.67}, "initial-state_part_in_r²SCAN_eV": 0.47, "final-state_part_in_r²SCAN_eV": -2.17}], "in_r²SCAN": {"bader_charge_without_and_with_the_hole_e": [-1.42, -1.29], "species'_gain_of_bader_electrons_with_the_hole": 0.49, "correction_for_the_hole's_images_already_included_eV": -0.06}}, {"line": "N 1s", "atom": "N5", "which_is": "N in C4H13N2Si, bonded to 2 C and Si", "atoms_like_it_with_itself": 1, "bond_lengths_ang": {"C": [1.45, 1.45], "Si": [1.74]}, "height_over_the_clean_face's_outermost_heavy_atom_ang": 3.8, "doubt": "With a hole in every cell the work function is under 2 eV, so the species probably draws too many electrons. In one such test, putting the holes twice as far apart cut those by 30%, and the line by 0.11 eV.", "binding_energy_eV": {"r²SCAN": 399.05, "RPBE": 399.02, "PBEsol": 399.07}, "shifts": [{"from": "the substrate's own line", "eV": {"r²SCAN": 1.83, "RPBE": 1.8, "PBEsol": 1.63}, "initial-state_part_in_r²SCAN_eV": -0.14, "final-state_part_in_r²SCAN_eV": 1.97}, {"from": "free SiH(NMe2)3's N bonded to 2 C and Si", "eV": {"r²SCAN": -1.99, "RPBE": -2.05, "PBEsol": -1.94}, "initial-state_part_in_r²SCAN_eV": -0.34, "final-state_part_in_r²SCAN_eV": -1.65}], "in_r²SCAN": {"bader_charge_without_and_with_the_hole_e": [-1.53, -1.31], "species'_gain_of_bader_electrons_with_the_hole": 0.54, "correction_for_the_hole's_images_already_included_eV": -0.17}}, {"line": "C 1s", "atom": "C6", "which_is": "C in C2H6N, bonded to 3 H and N", "atoms_like_it_with_itself": 2, "bond_lengths_ang": {"H": [1.1, 1.1, 1.11], "N": [1.44]}, "height_over_the_clean_face's_outermost_heavy_atom_ang": 2.9, "doubt": "With a hole in every cell the work function is under 2 eV, so the species probably draws too many electrons. In one such test, putting the holes twice as far apart cut those by 30%, and the line by 0.11 eV.", "binding_energy_eV": {"r²SCAN": 286.05, "RPBE": 285.97, "PBEsol": 285.88}, "shifts": [{"from": "free SiH(NMe2)3's C bonded to 3 H and N", "eV": {"r²SCAN": -2.37, "RPBE": -2.46, "PBEsol": -2.33}, "initial-state_part_in_r²SCAN_eV": -0.33, "final-state_part_in_r²SCAN_eV": -2.04}], "in_r²SCAN": {"bader_charge_without_and_with_the_hole_e": [0.41, -0.75], "species'_gain_of_bader_electrons_with_the_hole": 0.53, "correction_for_the_hole's_images_already_included_eV": -0.05}}, {"line": "Ti 2p3/2", "atom": "Ti7", "which_is": "surface Ti bonded to 5 N, and to Si of the species", "atoms_like_it_with_itself": 1, "bond_lengths_ang": {"N": [2.11, 2.12, 2.13, 2.13, 2.16], "species Si": [2.61]}, "height_over_the_clean_face's_outermost_heavy_atom_ang": 0.0, "binding_energy_eV": {"r²SCAN": 454.78, "RPBE": 454.74, "PBEsol": 454.71}, "shifts": [{"from": "the substrate's own line", "eV": {"r²SCAN": 0.05, "RPBE": -0.01, "PBEsol": -0.04}, "initial-state_part_in_r²SCAN_eV": 0.0, "final-state_part_in_r²SCAN_eV": 0.05}], "in_r²SCAN": {"bader_charge_without_and_with_the_hole_e": [1.79, 1.41], "correction_for_the_hole's_images_already_included_eV": 0.0}}, {"line": "Ti 2p3/2", "atom": "Ti8", "which_is": "surface Ti bonded to 5 N, and to N of the species", "atoms_like_it_with_itself": 2, "bond_lengths_ang": {"N": [2.12, 2.12, 2.12, 2.12, 2.13], "species N": [2.29]}, "height_over_the_clean_face's_outermost_heavy_atom_ang": 0.0, "binding_energy_eV": {"r²SCAN": 454.99, "RPBE": 454.96, "PBEsol": 454.95}, "shifts": [{"from": "the substrate's own line", "eV": {"r²SCAN": 0.26, "RPBE": 0.2, "PBEsol": 0.2}, "initial-state_part_in_r²SCAN_eV": 0.35, "final-state_part_in_r²SCAN_eV": -0.09}], "in_r²SCAN": {"bader_charge_without_and_with_the_hole_e": [1.9, 1.52], "range_of_the_like_atoms'_initial-state_shifts_from_this_one_eV": [0.0, 0.12], "correction_for_the_hole's_images_already_included_eV": 0.0}}], "agreement_of_the_functionals": {"shifts_whose_sign_they_agree_on": 10, "shifts_whose_sign_they_disagree_on": 0, "other_shifts_within_0.1_eV_of_zero_in_one_or_more": 1, "their_mean_span": "0.16 eV, or 9% of the shifts' mean size"}, "clean_face's_top_atoms'_binding_energies_in_r²SCAN_eV": ["N bonded to 5 Ti, 0.0 Å deep: 396.83", "Ti bonded to 5 N, 0.2 Å deep: 454.80", "N bonded to 6 Ti, 2.2 Å deep: 397.44", "Ti bonded to 6 N, 2.2 Å deep: 454.55"], "structure": {"about": "In Å, with z along the outward normal. The atoms with lines are numbered, and the rest of the species and the slab's nearest atoms follow.", "cell_ang": [[10.77, 0.0, 0.0], [0.0, 10.77, 0.0], [0.0, 0.0, 23.0]], "atoms": ["Si1 0.00 0.00 0.00", "N2 3.12 -2.37 -0.29", "C3 -0.07 -0.52 2.77", "N4 -1.74 0.76 -0.18", "N5 -0.01 -1.01 1.42", "C6 3.75 -1.32 0.45", "Ti7 0.52 -0.73 -2.45", "Ti8 -1.97 0.95 -2.44", "H 0.71 1.23 0.52", "C 2.91 -3.54 0.54", "H 4.81 -1.55 0.70", "H 3.23 -1.12 1.40", "H 3.73 -0.38 -0.11", "H 2.20 -4.23 0.07", "H 2.49 -3.25 1.51", "H 3.84 -4.09 0.73", "C -1.90 2.03 0.53", "C -2.73 -0.18 0.37", "H -1.17 2.76 0.18", "H -1.75 1.91 1.62", "H -2.90 2.44 0.37", "H -2.62 -0.31 1.45", "H -2.60 -1.17 -0.08", "H -3.75 0.17 0.16", "C -0.33 -2.42 1.32", "H -0.10 -2.79 0.32", "H -1.39 -2.64 1.54", "H 0.27 -3.00 2.04", "H 0.61 -1.08 3.43", "H 0.23 0.53 2.80", "H -1.08 -0.59 3.21", "Ti 3.00 -2.37 -2.23", "N 0.92 -2.80 -2.45", "N -1.97 0.95 -4.56", "N 2.59 -0.29 -2.46", "N -4.05 0.53 -2.44", "N -2.39 3.03 -2.44", "N 0.11 1.39 -2.48", "N 0.51 -0.71 -4.58", "N -1.57 -1.14 -2.48", "Ti 4.66 0.12 -2.59", "Ti -3.62 -1.54 -2.59", "N 3.42 -4.45 -2.46", "Ti 1.34 -4.85 -2.58", "Ti -0.31 3.44 -2.58", "Ti -1.53 -1.10 -4.58", "Ti 0.95 -2.76 -4.59", "N -5.68 -1.95 -2.47", "Ti -2.38 3.00 -4.58", "Ti 0.09 1.34 -4.57", "Ti 2.57 -0.33 -4.58", "Ti -4.02 0.53 -4.58", "Ti -1.15 -3.21 -2.58", "Ti -4.46 2.60 -2.58", "Ti 2.17 1.79 -2.58"]}, "run_times": ["the ground state of a slab in VASP, in PBEsol and then RPBE and then r²SCAN (133 atoms): 3,425 s on 16 vCPUs (AMD EPYC).", "a core hole of a slab in VASP, in PBEsol and then RPBE and then r²SCAN, 8 runs (133 atoms): 2,268 to 5,451 s each on 16 vCPUs (AMD EPYC, Intel Xeon)."]}